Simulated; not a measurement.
{"formula": "Ag2Ga5Al4", "space_group": "C2/m", "property": "Bader charges", "method": {"name": "r²SCAN, with Bader's analysis of the density", "program": "our DFT code", "known_error": "In our tests on over 100 crystals, our DFT code's and VASP's mean charges of an element differed by 0.01 e in the median, and by about 0.3 e at most, in perchlorates, where our DFT code's match a calculation with all the electrons."}, "notes": ["Sites are numbered by element in the order of the structure's list, and are given only where an element's atoms differ by 0.05 e or more.", "A Bader charge is not an oxidation state: in a salt it's usually smaller, and in an alloy it also counts how the atoms share the space.", "Our own script averages the atoms' charges, and gives any maximum of the density on a bond between two like atoms of a non-metal or metalloid to those atoms.", "Electrons between the atoms, as in an electride, count as an atom's unless the density has a maximum there."], "structure": {"cell": {"a": 17.342, "b": 2.905, "c": 7.684, "beta": 94.85}, "sites": [["Ag", "4i", 0.4386, 0, 0.3721], ["Ga", "2a", 0, 0, 0], ["Ga", "4i", 0.2139, 0, 0.2111], ["Ga", "4i", 0.3503, 0, 0.072], ["Al", "4i", 0.1845, 0, 0.5508], ["Al", "4i", 0.4161, 0, 0.7257]], "relaxed_in": "r²SCAN", "starting_structure": "a calculated one from the Alexandria database"}, "values": {"mean_charges_e": {"Ag": -0.75, "Ga": -0.29, "Al": 0.74}, "charges_of_unlike_sites_e": {"Ga1": -0.25, "Ga2": -0.64, "Ga3": 0.04, "Al1": 0.76, "Al2": 0.71}, "mean_basin_volumes_Å3": {"Ag": 21.7, "Ga": 19.1, "Al": 13.5}}, "ground_state": {"method": "r²SCAN", "program": "our DFT code", "energy_above_hull_meV_per_atom": 130, "magnetic_order": "none"}, "run_times": {"this_property": ["Our DFT code, r²SCAN single point with Bader charges (11 atoms, 576 k-points): 21 s on 16 vCPUs (Intel Xeon)."]}}